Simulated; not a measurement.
{"formula": "CaLaPt2", "space_group": "Amm2", "property": "Bader charges", "method": {"name": "r²SCAN, with Bader's analysis of the density", "program": "our DFT code", "known_error": "In our tests on over 100 crystals, our DFT code's and VASP's mean charges of an element differed by 0.01 e in the median, and by about 0.3 e at most, in perchlorates, where our DFT code's match a calculation with all the electrons."}, "notes": ["A Bader charge is not an oxidation state: in a salt it's usually smaller, and in an alloy it also counts how the atoms share the space.", "Our own script averages the atoms' charges, and gives any maximum of the density on a bond between two like atoms of a non-metal or metalloid to those atoms.", "Electrons between the atoms, as in an electride, count as an atom's unless the density has a maximum there.", "The values leave out spin–orbit coupling."], "structure": {"cell": {"a": 4.428, "b": 3.989, "c": 10.883}, "sites": [["Ca", "2a", 0, 0, 0], ["La", "2b", 0.5, 0, 0.28], ["Pt", "2a", 0, 0, 0.7208], ["Pt", "2b", 0.5, 0, 0.5541]], "relaxed_in": "r²SCAN", "starting_structure": "a calculated one from the Alexandria database"}, "values": {"mean_charges_e": {"Ca": 1.38, "La": 1.53, "Pt": -1.46}, "mean_basin_volumes_Å3": {"Ca": 13.6, "La": 21.9, "Pt": 30.3}}, "ground_state": {"method": "r²SCAN", "program": "our DFT code", "energy_above_hull_meV_per_atom": 0, "magnetic_order": "none"}, "run_times": {"this_property": ["Our DFT code, r²SCAN single point with Bader charges (4 atoms, 2,160 k-points): 43 s on 4 vCPUs (AMD EPYC)."]}}